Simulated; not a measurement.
{"formula": "In3SeF7", "space_group": "P3m1", "property": "electronic permittivity and Born charges", "method": {"name": "HSE06 perturbation theory, with the ions held, on the structure from r²SCAN+rVV10", "program": "dft", "known_error": "In our tests of HSE06 on 19 crystals without moments, the electronic permittivity was typically 2% from the measured one, and at worst 35% too low."}, "notes": ["The indices and the reflectance, at normal incidence, hold well below the gap and above the vibrations, and the polarisability is by Clausius and Mossotti's relation. A single permittivity is a mean over directions, and the single index and the reflectance follow from the mean electronic permittivity. The principal indices are listed lowest first, and the birefringence is their spread.", "Tensors have x along a and y in the plane of a and b, and a Born tensor is that of the atom at its site's listed position, with a row for each direction of the field. An element's sites are numbered in the structure's order.", "The structure's stability wasn't tested in HSE06.", "The remaining notes are on the crystal's structure and ground state.", "The gap of a halide in r²SCAN+rVV10 is typically 25 to 35% too narrow, by our tests."], "structure": {"cell": {"a": 6.814, "c": 5.673}, "sites": [["In", "3d", 0.1623, 0.8377, 0], ["Se", "1a", 0, 0, 0.3099], ["F", "1b", "1/3", "2/3", 0.8115], ["F", "3d", 0.4823, 0.5177, 0.1498], ["F", "3d", 0.8566, 0.1434, 0.8036]], "relaxed_in": "r²SCAN+rVV10", "starting_structure": "a calculated one from the Alexandria database"}, "values": {"electronic_permittivity": 2.32, "refractive_index": 1.52, "principal_refractive_indices": [1.466, 1.551, 1.551], "birefringence": 0.086, "reflectance_below_the_gap": 0.043, "electronic_polarisability_Å3_per_formula_unit": 16.6, "electronic_permittivity_tensor": [[2.41, 0, 0], [0, 2.41, 0], [0, 0, 2.15]], "born_charges_e": [{"site": "In", "mean": 2.85, "tensor": [[3.56, -0.58, 0.02], [-0.58, 2.89, -0.01], [0.01, -0.01, 2.1]]}, {"site": "Se", "mean": -0.73, "tensor": [[-0.93, 0, 0], [0, -0.93, 0], [0, 0, -0.32]]}, {"site": "F1", "mean": -1.13, "tensor": [[-1.31, 0, 0], [0, -1.31, 0], [0, 0, -0.77]]}, {"site": "F2", "mean": -1.19, "tensor": [[-1.09, -0.73, -0.1], [-0.73, -1.94, 0.06], [-0.05, 0.03, -0.55]]}, {"site": "F3", "mean": -1.04, "tensor": [[-0.9, -0.12, -0.2], [-0.12, -1.04, 0.12], [-0.2, 0.12, -1.19]]}]}, "ground_state": {"method": "r²SCAN+rVV10", "program": "dft", "energy_above_hull_meV_per_atom": 141, "magnetic_order": "none"}, "run_times": {"this_property": ["HSE06 single point (11 atoms, 18 k-points): 10 s on 16 vCPUs (Intel Xeon).", "HSE06 DFPT permittivity and Born charges with their ground state (11 atoms, 18 k-points, further k-points of its own for the field's response): 51 s on 16 vCPUs (Intel Xeon).", "Together these used 16 vCPU-minutes."]}}